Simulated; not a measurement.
{"formula": "BiSbF8", "space_group": "P2_1/m", "property": "large polarons", "method": {"name": "r²SCAN+rVV10, by Fröhlich's model and Feynman's solution of it, from the band masses, the Born charges and the vibrations at Γ, with the response to a field in r²SCAN", "program": "dft", "known_error": "In our tests on six simple semiconductors and halides, the electrons' coupling lay within 20% of the value that follows from measurements in five (listed by Devreese, arXiv:cond-mat/0004497) and was half of it in CuCl (whose measured phonon we took from memory), and holes, edges of d or f bands and compounds of Pb, Bi or Po weren't tested."}, "notes": ["Spin–orbit coupling is left out. Where an edge is made of the levels of Bi or Sb, other than s levels, it can change that carrier's mass severalfold, and the other values change with the mass.", "Masses are in electron masses, at the polar phonons' energy from each band edge, and α is the Fröhlich coupling. The model leaves out short-range forces, which can trap a carrier whatever its α.", "Here k is in the reciprocal vectors of the cell that is given.", "The remaining notes are on the crystal's structure and ground state.", "Without spin–orbit coupling, the gap in r²SCAN+rVV10 of a compound of Pb, Bi or Po can be far wider than the real one, as it is in PbTe and Bi₂Te₃.", "With spin–orbit coupling a gap in r²SCAN+rVV10 is usually too narrow, so it needn't be nearer the real one than the gap without."], "values": {"electron_frohlich_coupling": 5.31, "electron_polaron_binding_meV": 225, "electron_polaron_mass_m_e": null, "hole_frohlich_coupling": 12.9, "hole_polaron_binding_meV": null, "hole_polaron_mass_m_e": null, "mean_longitudinal_polar_phonon_meV": 39}, "structure": {"cell": {"a": 6.265, "b": 6.631, "c": 7.128, "beta": 105.08}, "sites": [["Bi", "2e", 0.0764, 0.25, 0.4198], ["Sb", "2e", 0.6901, 0.25, 0.8118], ["F", "2e", 0.446, 0.25, 0.9137], ["F", "2e", 0.506, 0.25, 0.5545], ["F", "2e", 0.8831, 0.25, 0.068], ["F", "2e", 0.9546, 0.25, 0.7208], ["F", "4f", 0.1954, 0.5309, 0.6088], ["F", "4f", 0.2868, 0.0341, 0.1986]], "relaxed_in": "r²SCAN+rVV10", "starting_structure": "a guess, made by putting other elements into another crystal's structure, and relaxing or resizing it with learned potentials"}, "ground_state": {"method": "r²SCAN+rVV10", "program": "dft", "energy_above_hull_meV_per_atom": 0, "magnetic_order": "none"}, "notes_on_the_results": {"notes": ["ε∞ is 2.50 and ε₀ is 10.4, and 1/ε∞ − 1/ε₀, as a mean over directions, is 0.294. The longitudinal polar modes that screen most lie between 13 and 83 meV. One mean stands for them only roughly.", "Electrons, at the zone-boundary point k = (0, 0, 0.5): the conductivity mass is 0.85, and α uses ⟨√m⟩² = 0.86. Summed over the polar modes, α is 5.31, and with a mean phonon of 39 meV the length √(ħ/2mω) is 10.6 Å. The polaron is bound by 225 meV, and its mass is 4.0. With the band's anisotropy, the coupling adds to the polaron's mass, to first order, as α = 5.52 would in a round band. The polaron's mass counts as no value, since at so strong a coupling it rises steeply with any error in α, and the carrier may trap itself.", "Holes, at Γ: the conductivity mass is 4.9, and α uses ⟨√m⟩² = 5.2. Summed over the polar modes, α is 12.94, and with a mean phonon of 39 meV the length √(ħ/2mω) is 4.3 Å. The polaron is bound by 803 meV, and its mass is 2800. With the band's anisotropy, the coupling adds to the polaron's mass, to first order, as α = 16.16 would in a round band. By direction and band, the masses run from about 2.4 to 22 or more, so one mass stands for them only roughly. The polaron's binding and mass count as no value, since so strongly coupled a carrier may well trap itself and hop, which a large polaron's model doesn't describe.", "Each band within 0.12 eV of an edge is calculated out to 0.4 Å⁻¹ from it, and interpolated smoothly between the calculated directions. The conductivity mass is from the carriers' mean squared speed in those bands, by Boltzmann's weights. Their kT is set to two fifths of the phonons' energy, so that a parabolic band's current would be carried at that energy.", "For the coupling and the range of masses, a band is taken as a parabola in each direction, which understates α and the polaron's mass where it flattens further out. Where it doesn't reach the phonons' energy, the parabola is fitted where it comes nearest to that, and is rough. In the coupling, a split-off band counts by its Boltzmann factor at 300 K, or is left out if it's over 0.04 eV away and flat in some direction. A polaron's mass is the conductivity mass times the factor that Feynman's whole solution gives for the ellipsoid that best fits its band.", "The remaining notes are on the crystal's structure and ground state.", "The crystal's relaxation began in space group P-1 with 20 atoms in the primitive cell, and ended within 0.03 Å of the higher symmetry of space group P2_1/m.", "An estimate puts this formula's other structure higher. It rests on a stored DFT result in the DFT code's r²SCAN+D4, shifted by a fit to the scale of the DFT code's r²SCAN+rVV10. Only the shift depends on a structure that a learned potential relaxed."]}, "run_times": {"this_property": ["r²SCAN+rVV10 finite-difference Γ-point phonons with their ground state (20 atoms, 36 k-points): 5.3 min on 16 vCPUs (Intel Xeon).", "r²SCAN DFPT permittivity and Born charges with their ground state (20 atoms, 36 k-points, further k-points of its own for the field's response): 25 s on 16 vCPUs (AMD EPYC).", "r²SCAN+rVV10 single point with band energies, 5 runs (20 atoms, 36 k-points): from 3 s (bands at 15 k-points) to 21 s (bands at 189 k-points) on 16 vCPUs, summing to 54 s.", "Together these used 1.8 vCPU-hours."]}}